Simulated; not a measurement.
{"formula": "Y2Mg", "space_group": "P4/mmm", "property": "magnetic moments under pressure", "method": {"name": "r²SCAN, from cells of slightly less and more volume with the shape and atoms relaxed, at 0 K", "program": "dft", "known_error": "In our tests of r²SCAN on three strongly magnetic metals, the net moment's fall with pressure was within 12% of the measured one in two of them, but three times too small in YFe₂, and in 29 crystals whose d ln m/d ln V was 1 or more, another meta-GGA found no magnetic order in half, and typically differed by a factor of two in the rest."}, "notes": ["The remaining notes are on the crystal's structure and ground state.", "r²SCAN can give a metal moments that are too large, or that the real one lacks, and can choose the wrong order."], "caution": "The crystal's structure or ground state is in some doubt; see the notes after the results.", "structure": {"cell": {"a": 3.785, "c": 12.462}, "sites": [["Y", "1a", 0, 0, 0], ["Y", "1d", 0.5, 0.5, 0.5], ["Y", "2g", 0, 0, 0.3116], ["Mg", "2h", 0.5, 0.5, 0.1548]], "relaxed_in": "r²SCAN", "starting_structure": "a calculated one from the Alexandria database"}, "values": {"log_moment_slope_with_log_volume": 0.42, "hydrostatic_bulk_modulus_GPa": 41.9}, "ground_state": {"method": "r²SCAN", "program": "dft", "energy_above_hull_meV_per_atom": 17, "magnetic_order": "ferrimagnetic", "kind_of_order_is_decided_in_this_method": false}, "notes_on_the_results": {"notes": ["With 2% less and more volume (steps of 0.02 in ln V), and the shape and atoms relaxed, in the same magnetic order, the pressure changes by +0.86 and −0.81 GPa, which is a bulk modulus of 41.9 GPa. Each 1% of volume changes a by 0.33% and c by 0.34%.", "The integral of the spin density's size, which is 0.41 μB per atom, changes by −0.84% when squeezed and by +0.83% when stretched, so d ln m/d ln V is 0.42. The net moment changes by +0.022 and −0.017 μB per formula unit.", "The remaining notes are on the crystal's structure and ground state.", "Another structure of this formula, one from the Materials Project in space group Cmcm, lies 8 meV per atom below the crystal.", "The magnetic order is undecided, since most of the net moment is that of Y spins, alone or in chains or layers, on which the other spins' couplings largely cancel, and no order was obtained that differs only in that these alternate.", "In its magnetic order, a distortion shifts atoms by up to 0.02 Å, which is averaged out in the structure that is given."]}, "run_times": {"this_property": ["r²SCAN relaxation in a fixed cell, 5 runs (6 atoms, 486 k-points, spin-polarised): from 29 s (2 steps) to 52 s (4 steps) on 16 vCPUs (Intel Xeon), summing to 3.3 min."]}}